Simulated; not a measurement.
{"formula": "Pb3Bi(PO4)3", "space_group": "Cc", "property": "relaxed structure and ground state", "method": {"name": "BLYP", "program": "dft", "in_general": "The crystal is relaxed with density functional theory in a plane-wave PAW code, using BLYP, a GGA functional, with spin. DFT starts from a learned potential's guess (PET-MAD or PET-OMat) where that lies near the starting structure, and from the starting structure too where the guess goes far. A few collinear magnetic orders are tried wherever a moment survives, and the relaxation keeps the starting symmetry unless such an order lowers it. All this is at 0 K, for perfectly ordered crystals, without zero-point energy, spin–orbit coupling, a Hubbard U or long-range dispersion forces.", "caveats": ["Spin–orbit coupling, which is left out, may narrow this gap. In our tests on 266 insulators with bismuth, pooled over methods from PBE and r²SCAN to hybrids and G₀W₀, it took 0.45 eV off the gap in the median, and up to 1.7.", "The real crystal is cubic, with Pb and Bi mixed on one site. This is an ordered model of it."]}, "values": {"volume_Å3_per_atom": 16.28, "density_g_per_cm3": 5.99, "formation_energy_eV_per_atom": -1.934, "band_gap_eV": 3.56, "least_direct_gap_eV": 3.66, "magnetic_order": "none"}, "structure": {"cell": {"a": 10.747, "b": 15.181, "c": 9.29, "beta": 125.31}, "sites": [["Pb", "4a", 0, 0.0044, 0], ["Pb", "4a", 0.0857, 0.4235, 0.8482], ["Pb", "4a", 0.0972, 0.2524, 0.1834], ["Bi", "4a", 0.3369, 0.1635, 0.8438], ["P", "4a", 0.25, 0.3702, 0.5963], ["P", "4a", 0.315, 0.0615, 0.4722], ["P", "4a", 0.4466, 0.31, 0.2141], ["O", "4a", 0.0461, 0.1295, 0.6803], ["O", "4a", 0.0829, 0.3422, 0.4397], ["O", "4a", 0.1616, 0.0771, 0.2919], ["O", "4a", 0.2537, 0.4074, 0.7543], ["O", "4a", 0.2751, 0.3364, 0.0961], ["O", "4a", 0.2899, 0.0721, 0.6227], ["O", "4a", 0.3008, 0.4423, 0.5218], ["O", "4a", 0.3518, 0.2857, 0.6547], ["O", "4a", 0.373, 0.0361, -0.0097], ["O", "4a", 0.44, 0.1247, 0.4998], ["O", "4a", 0.4618, 0.2126, 0.1691], ["O", "4a", 0.5064, 0.3204, 0.4111]], "relaxed_in": "BLYP", "starting_structure": "a calculated one from the Materials Project", "before_relaxation": {"space_group": "Cc", "cell": {"a": 10.587, "b": 14.959, "c": 9.133, "beta": 125.32}, "sites": [["Pb", "4a", 0, 0.0028, 0], ["Pb", "4a", 0.0849, 0.427, 0.8633], ["Pb", "4a", 0.1113, 0.2498, 0.2033], ["Bi", "4a", 0.339, 0.1659, 0.8565], ["P", "4a", 0.2539, 0.3718, 0.611], ["P", "4a", 0.3186, 0.0629, 0.4808], ["P", "4a", 0.4476, 0.31, 0.2259], ["O", "4a", 0.0512, 0.1249, 0.7032], ["O", "4a", 0.0855, 0.3457, 0.4472], ["O", "4a", 0.168, 0.0782, 0.293], ["O", "4a", 0.2547, 0.4061, 0.771], ["O", "4a", 0.2728, 0.3321, 0.095], ["O", "4a", 0.2838, 0.076, 0.6251], ["O", "4a", 0.3099, 0.4476, 0.5456], ["O", "4a", 0.3568, 0.2863, 0.668], ["O", "4a", 0.3775, 0.0361, 0.0036], ["O", "4a", 0.448, 0.1262, 0.515], ["O", "4a", 0.4724, 0.2127, 0.1838], ["O", "4a", 0.4931, 0.3193, 0.42]]}}, "notes_on_the_results": {"notes": ["Relaxed Pb₃Bi(PO₄)₃: space group Cc, 38 atoms in the primitive cell, 16.28 Å³ per atom, 5.99 g/cm³", "Neighbours: Pb1, Pb2 and Pb3 have 6 O at 2.39 to 2.87 Å. Bi has 6 O (3 at 2.25 to 2.28 and 3 at 2.61 to 2.62 Å). P1, P2 and P3 have 4 O at 1.55 to 1.58 Å. O1, O8 and O11 have 1 P at 1.57 Å, 1 Pb at 2.49 to 2.56 Å and 1 Bi at 2.61 to 2.62 Å. O2, O6 and O9 have 1 P at 1.58 Å, 1 Bi at 2.25 to 2.28 Å (P–O–Bi 143 to 145°) and 1 Pb at 2.81 to 2.87 Å. O3, O5, O7, O10 and O12 have 1 P at 1.55 to 1.56 Å and 2 Pb (1 at 2.39 to 2.48 and 1 at 2.74 to 2.80 Å). O4 has 1 P at 1.55 Å and 2 Pb at 2.43 and 2.72 Å.", "Formation energy: −1.934 eV per atom, from fcc Pb (space group Fm-3m), rhombohedral Bi (space group R-3m), black P (space group Cmce; measured enthalpies usually start from red P or else from white P, which lies higher) and O₂ molecules.", "Magnetism: no moments survive from a start with parallel spins.", "Band gap (BLYP): 3.56 eV, indirect, from the zone-boundary point k = (1, 0, −0.5) to a point near k = (0.09, 0.4, 0.16). The least direct gap is 3.66 eV, at a point near k = (0.05, 1, −0.44). Spin–orbit coupling, which is left out, may narrow this gap. In our tests on 266 insulators with bismuth, pooled over methods from PBE and r²SCAN to hybrids and G₀W₀, it took 0.45 eV off the gap in the median, and up to 1.7. Here k is in the reciprocal axes of the conventional cell."]}, "run_times": {"this_calculation": ["The learned potential PET-MAD, first guess at the structure, which DFT may not use (38 atoms): 12 s on 4 vCPUs (Intel Xeon).", "BLYP single point, 2 runs (38 atoms): 16 s (3×3×3 k-mesh, spin-polarised) and 50 s (4×4×4 k-mesh) on 16 vCPUs.", "BLYP relaxation (38 atoms, 3×3×3 k-mesh, 7 steps): 34 s on 16 vCPUs (AMD EPYC).", "BLYP single point with band energies, 3 runs (38 atoms, 3×3×3 k-mesh): from 41 s (bands at 61 k-points) to 57 s (bands at 45 k-points) on 16 vCPUs, summing to 2.5 min.", "Together these used 67 vCPU-minutes."]}}